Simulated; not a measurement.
{"formula": "Ba3AgBiO6", "space_group": "R-3c", "property": "surface energy and band edges", "of": {"face": "(1 1 -2 0)", "termination": "Ba2O2, with Ba at 0.19 Å beneath it as cut"}, "method": {"name": "r²SCAN on a slab, with HSE06 for the band edges that are marked so", "program": "dft", "known_error": "In our tests on ten faces, ionisation energies were on average 0.4 eV off in HSE06 and 0.8 in r²SCAN, and up to 1.1 and 1.7 too low (MgO), and seven faces' affinities 0.3 and 0.4 eV off on average, and up to 0.9 and 1.2; the surface energy is untested."}, "notes": ["The cut breaks 21.5 Ba–O (2.66 to 3.05 Å) bonds per nm², for the two new faces together.", "The slab is bare and stoichiometric. A learned potential (PET-OMat) chose its cut and starting positions, from which r²SCAN relaxed it, with its middle held. A reconstruction may have been missed.", "The remaining notes are on the crystal's structure and ground state.", "r²SCAN puts Cu's and Ag's filled d levels too high, so such a compound's gap is typically 0.8 to 1.5 eV too narrow, and can close."], "caution": "Some of these results are doubtful; see the notes after them.", "structure": {"cell": {"a": 10.37, "c": 12.42}, "sites": [["Ag", "6a", 0, 0, 0.25], ["Ba", "18e", 0.348, 0, 0.25], ["Bi", "6b", 0, 0, 0], ["O", "36f", 0.02, 0.1765, 0.4009]], "relaxed_in": "r²SCAN", "starting_structure": "a guess, made by putting other elements into another crystal's structure, and relaxing or resizing it with learned potentials", "slab": {"atoms": 66, "thickness_A": 15.6, "surface_cell": {"a": 7.28, "b": 10.22, "gamma": 91.2}}}, "values": {"surface_energy_J_per_m2": 0.7, "ionisation_energy_eV": 3.57, "electron_affinity_eV": 1.85, "ionisation_energy_hse06_eV": 4.28, "electron_affinity_hse06_eV": 1.56, "gap_at_face_eV": 1.72, "tensile_surface_stress_averaged_over_directions_N_per_m": 0.6, "outer_atoms_move_out_from_slab_middle_A": {"O": 0.1, "Ba": -0.19}}, "ground_state": {"method": "r²SCAN", "program": "dft", "energy_above_hull_meV_per_atom": 0, "magnetic_order": "none"}, "notes_on_the_results": {"notes": ["Relaxing moves Ag atoms by up to 1.6 Å, so the values are of a face that has rearranged, and may no longer end as it was cut.", "The values leave out spin–orbit coupling, which takes the crystal's gap from 1.72 to 1.71 eV, and can move both band edges."]}, "run_times": {"this_property": ["The learned potential PET-OMat, first guess at the structure, which DFT may not use (22 atoms): 10 s on 4 vCPUs (AMD EPYC).", "The learned potential PET-OMat, screening and relaxations of candidate slabs, 3 runs (at most 128 atoms): from 1.7 min (1 face) to 4.8 min (12 faces) on 16 vCPUs, summing to 9.2 min.", "r²SCAN relaxation in a fixed cell, 6 runs (cell with vacuum): from 29 s (44 atoms, 6 k-points, 9 steps) to 4.1 min (132 atoms, 6 k-points, 8 steps) on 16 vCPUs, summing to 8.4 min.", "r²SCAN single point, 16 runs: from 14 s (44 atoms, 6 k-points, cell with vacuum) to 7.0 min (66 atoms, 48 k-points, cell with vacuum) on 16 vCPUs, summing to 23 min.", "r²SCAN single point, 5 runs: from 37 s (22 atoms, 36 k-points) to 94 s (22 atoms, 84 k-points) on 4 vCPUs (Intel Xeon), summing to 4.5 min.", "r²SCAN single point with band energies, 3 runs (cell with vacuum): from 34 s (66 atoms, 6 k-points, bands at 17 k-points) to 6.0 min (132 atoms, 6 k-points, bands at 17 k-points) on 16 vCPUs, summing to 9.4 min.", "r²SCAN single point with band energies, 2 runs (22 atoms, bands at 1 k-point): 17 s (3×3×3 k-mesh) and 20 s (32 k-points) on 4 vCPUs (Intel Xeon).", "HSE06 single point (22 atoms, 32 k-points): 30 s on 16 vCPUs (AMD EPYC).", "HSE06 single point, 2 runs (44 atoms, cell with vacuum): 92 s (6 k-points) and 3.0 min (4 k-points) on 16 vCPUs.", "Together these used 15 vCPU-hours.", "These runs were for 6 cuts of its faces together."]}}